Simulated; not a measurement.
{"formula": "CoNi4Ru", "space_group": "C2/m", "property": "Mössbauer parameters", "of": {"nucleus": "99Ru"}, "method": {"name": "r²SCAN", "program": "dft", "known_error": "In our tests its isomer shifts missed 11 measured ones by 0.06 mm/s on average, of a range of 1.9."}, "notes": ["The parameters are for atoms at rest. Velocities are for the γ ray of 89.4 keV. The coupling is eQVzz, for the excited level's tabulated quadrupole moment Q of +231 mb (Stone, IAEA, INDC(NDS)-0833, 2021).", "The hyperfine field rests on the calculated magnetic order, leaves out its orbital and dipolar parts, which can be as large, and isn't given as a value. In our tests on two oxides, with parallel spins, it was 0.9 and 2.9 times the measured one.", "The isomer shift is against Ru metal, from the density at the nucleus by a straight line that is fitted to the measured shifts of 11 sites. Four of those are complex ions, which we calculated in salts of our own choice. We haven't compared this nucleus's calculated couplings with measured ones.", "The gradients are those of the magnetic state, whose order, uneven filling of the orbitals or slight distortion can give a site a gradient or an asymmetry that the structure's symmetry forbids.", "Where the asymmetry is near 1, the signs and Vzz's axis say little.", "The remaining notes are on the crystal's structure and ground state.", "r²SCAN puts the magnetic metals Cr, Fe and Co too low in energy beside many of their compounds, so one that has been made can seem unstable, most of all where that element is among its competing phases.", "r²SCAN can give a metal moments that are too large, or that the real one lacks, and can choose the wrong order."], "caution": "Some of these results are doubtful; see the notes after them.", "values": {"sites": {"Ru": {"isomer_shift_mm_per_s": -0.06, "quadrupole_coupling_mm_per_s": -0.04, "Vzz_1e21_V_per_m2": -0.5, "asymmetry": 0.94, "Vzz_axis": "along b", "contact_hyperfine_field_T": null}}}, "structure": {"cell": {"a": 7.913, "b": 3.585, "c": 5.018, "beta": 108.52}, "sites": [["Co", "2a", 0, 0, 0], ["Ni", "4i", 0.3299, 0, 0.1608], ["Ni", "4i", 0.3353, 0, 0.673], ["Ru", "2c", 0, 0, 0.5]], "relaxed_in": "r²SCAN", "starting_structure": "a calculated one from the Alexandria database"}, "ground_state": {"method": "r²SCAN", "program": "dft", "energy_above_hull_meV_per_atom": 65, "magnetic_order": "ferromagnetic"}, "notes_on_the_results": {"notes": ["At Ru, a coarser mesh of k-points changes the quadrupole coupling by 0.01 mm/s.", "At Ru the calculation gives a contact hyperfine field of −50.9 T, counted as positive along the crystal's net spin moment.", "By Löwdin's projections, Ru's d orbitals hold 7.45 electrons, and dxy + dx²−y² − (dxz + dyz)/2 − dz² is −0.01, with z along the axis of Vzz. These counts move charge from anions to cations, so they compare only between sites with like neighbours, and to about 0.03 electron. A positive imbalance makes Vzz more positive, but uneven p orbitals, which aren't counted, often outweigh it.", "The remaining notes are on the crystal's structure and ground state.", "The ground state leaves out spin–orbit coupling, which is strong on Ru, and can change or remove the moments, and with them the order and any gap."]}, "run_times": {"this_property": ["r²SCAN single point with electric field gradients, 2 runs (6 atoms, spin-polarised): 2.2 min (3,159 k-points) and 4.2 min (5,808 k-points) on 16 vCPUs (Intel Xeon).", "r²SCAN single point (6 atoms, 1,470 k-points, spin-polarised): 66 s on 16 vCPUs (Intel Xeon).", "Together these used 2.0 vCPU-hours."]}}